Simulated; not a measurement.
{"formula": "NaSi3BO8", "space_group": "P-1", "property": "relaxed structure and ground state", "method": {"name": "r²SCAN+rVV10", "program": "dft", "in_general": "The crystal is relaxed with density functional theory in a plane-wave PAW code, using r²SCAN+rVV10, with spin. That is r²SCAN, a meta-GGA functional, with the nonlocal rVV10 term for dispersion forces. DFT starts from a learned potential's guess (PET-MAD or PET-OMat) where that lies near the starting structure, and from the starting structure too where the guess goes far. A few collinear magnetic orders are tried wherever a moment survives, and the relaxation keeps the starting symmetry unless such an order lowers it. All this is at 0 K, for perfectly ordered crystals, without zero-point energy, spin–orbit coupling or a Hubbard U."}, "structure": {"cell": {"a": 6.797, "b": 7.152, "c": 7.411, "alpha": 115.71, "beta": 100.58, "gamma": 106.96}, "sites": [["Na", "2i", 0.1315, 0.2628, 0.2465], ["Si", "2i", 0.2094, 0.8159, 0.1961], ["Si", "2i", 0.3188, 0.8, 0.6005], ["Si", "2i", 0.3533, 0.5419, 0.816], ["B", "2i", 0.2215, 0.171, 0.8531], ["O", "2i", 0.0031, 0.1417, 0.8729], ["O", "2i", 0.2007, 0.7071, 0.3485], ["O", "2i", 0.2134, 0.9396, 0.7546], ["O", "2i", 0.2345, 0.6477, 0.9803], ["O", "2i", 0.2708, 0.2726, 0.7261], ["O", "2i", 0.2741, 0.5649, 0.6057], ["O", "2i", 0.3829, 0.3148, 0.076], ["O", "2i", 0.4183, 0.0636, 0.327]], "relaxed_in": "r²SCAN+rVV10", "starting_structure": "a measured one from the Crystallography Open Database", "before_relaxation": {"space_group": "P-1", "cell": {"a": 6.808, "b": 7.206, "c": 7.439, "alpha": 115.3, "beta": 100.71, "gamma": 106.94}, "sites": [["Na", "2i", 0.133, 0.2657, 0.2507], ["Si", "2i", 0.2097, 0.8155, 0.1962], ["Si", "2i", 0.3203, 0.8046, 0.601], ["Si", "2i", 0.3544, 0.5492, 0.8202], ["B", "2i", 0.2215, 0.1737, 0.8505], ["O", "2i", 0.0037, 0.144, 0.8714], ["O", "2i", 0.206, 0.7088, 0.3492], ["O", "2i", 0.2116, 0.9438, 0.746], ["O", "2i", 0.2336, 0.651, 0.9812], ["O", "2i", 0.2733, 0.2833, 0.7303], ["O", "2i", 0.2757, 0.5744, 0.6118], ["O", "2i", 0.3829, 0.309, 0.0718], ["O", "2i", 0.4171, 0.0601, 0.3241]]}}, "values": {"volume_Å3_per_atom": 11.14, "density_g_per_cm3": 2.82, "formation_energy_eV_per_atom": -2.899, "cohesive_energy_eV_per_atom": 6.34, "band_gap_eV": 6.0, "least_direct_gap_eV": 6.11, "magnetic_order": "none"}, "measured": ["Measured at an unlisted temperature: a = 6.808 Å, b = 7.206 Å, c = 7.439 Å, α = 115.30°, β = 100.71° and γ = 106.94° (Fleet, American Mineralogist 77, 76, 1992; COD 9001401). The relaxed volume is 1.7% smaller. In the measured cell, the relaxed fractional coordinates put every atom within 0.09 Å of its measured place."], "notes_on_the_results": {"notes": ["Relaxed NaSi₃BO₈: space group P-1, 26 atoms in the primitive cell, 11.14 Å³ per atom, 2.82 g/cm³", "Neighbours: Na has 7 O (5 at 2.34 to 2.44 and 2 at 2.79 to 2.85 Å) [1 more O at 3.12 Å]. Si1, Si2 and Si3 have 4 O at 1.59 to 1.65 Å [SiO₄ tetrahedron, angles 103 to 114°]. B has 4 O (1 at 1.45, 1 at 1.47 and 2 at 1.48 Å). O1 has 1 B at 1.48 Å, 1 Si at 1.60 Å (B–O–Si 143°) and 2 Na at 2.40 and 2.44 Å. O2 and O8 have 2 Si at 1.62 to 1.63 Å (136 to 146° apart) and 1 Na at 2.79 to 2.85 Å. O3 and O7 have 1 B at 1.47 to 1.48 Å, 1 Si at 1.59 to 1.61 Å (B–O–Si 135 to 137°) and 1 Na at 2.34 to 2.37 Å. O4 has 2 Si at 1.61 and 1.62 Å (159° apart). O5 has 1 B at 1.45 Å and 1 Si at 1.61 Å (B–O–Si 124°). O6 has 2 Si at 1.64 and 1.65 Å (128° apart) and 1 Na at 2.35 Å. The shortest Na–B distance is 2.92 Å, Si–Si 2.95 Å, Na–Si 3.23 Å and Na–Na 3.53 Å.", "Formation energy: −2.899 eV per atom, from bcc Na (space group Im-3m), Si (space group Fd-3m), α-rhombohedral B (space group R-3m) and O₂ molecules.", "Magnetism: no moments survive from a start with parallel spins.", "Band gap (r²SCAN+rVV10): 6.00 eV, indirect, from the zone-boundary point k = (0.5, −0.5, 0) to Γ. The least direct gap is 6.11 eV, at Γ. Here k is in the reciprocal axes of the conventional cell."]}, "run_times": {"this_calculation": ["The learned potential PET-MAD, first guess at the structure, which DFT may not use (26 atoms): 19 s on 4 vCPUs (Intel Xeon).", "r²SCAN+rVV10 single point, 2 runs (26 atoms): 10 s (36 k-points, spin-polarised) and 28 s (150 k-points) on 16 vCPUs (Intel Xeon).", "r²SCAN+rVV10 relaxation (26 atoms, 36 k-points, 6 steps): 13 s on 16 vCPUs (AMD EPYC).", "r²SCAN+rVV10 single point with band energies, 2 runs (26 atoms, 36 k-points): 7 s (bands at 29 k-points) and 12 s (bands at 154 k-points) on 16 vCPUs (Intel Xeon).", "Together these used 20 vCPU-minutes."]}}